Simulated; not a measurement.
{"series": "4 layers of MoSe₂", "what_changes": "the stacking", "about": "These values are gathered from the members' own records, and the series may have further members that aren't given here. A pair of members is compared in the methods that have both. The methods disagree on it if two put it in opposite orders, each by more than any stated margin, and it's otherwise too close to tell if one is within that margin. Signs are counted likewise. A percentage is null where the mean size is within the margin. Agreement between methods doesn't show that they're right.", "quantities": [{"quantity": "the potential's step, in mV", "methods_and_checks": ["Plane-wave PAW DFT in VASP, for free-standing layers with static nuclei, each in its method's own structure. Any values in HSE06 or the RPA are instead single points on the r²SCAN+rVV10 structures. Each layer's type of structure is assumed, and it may never have been made in that form. A stacking's letters are its planes' sites from the bottom, with capitals for the anions and a space between layers. A step is the electrostatic potential in the vacuum above less that below. r²SCAN+rVV10's steps are 10% off measured ones in bilayers and 20% in thicker stacks, for BN and dichalcogenides. It puts MoS₂'s above those of WS₂, MoSe₂ and WSe₂, where the one study of all four puts it lowest. Binding energies and gaps weren't checked against measurements. "], "members": [{"member": "AbA BaB AbA BaB", "r²SCAN+rVV10": 0.0, "LDA": 0.0, "HSE06-D3(BJ)": 0.0}, {"member": "AbA BaB AcA CaC", "r²SCAN+rVV10": -49.5, "LDA": -68.6, "HSE06-D3(BJ)": -47.8}, {"member": "AbA BcB AbA BaB", "r²SCAN+rVV10": 0.6, "LDA": -0.9, "HSE06-D3(BJ)": 0.5}, {"member": "AbA BcB AbA BcB", "r²SCAN+rVV10": -48.3, "LDA": -70.2, "HSE06-D3(BJ)": -46.6}, {"member": "AbA BcB CaC AbA", "r²SCAN+rVV10": -148.1, "LDA": -208.0, "HSE06-D3(BJ)": -143.1}, {"member": "AbA BcB CaC AcA", "r²SCAN+rVV10": -98.9, "LDA": -138.4, "HSE06-D3(BJ)": -95.5}, {"member": "AbA BcB CaC BcB", "r²SCAN+rVV10": -49.7, "LDA": -69.0, "HSE06-D3(BJ)": -48.1}, {"member": "AbA BcB CbC AcA", "r²SCAN+rVV10": 0.0, "LDA": 0.0, "HSE06-D3(BJ)": 0.0}, {"member": "AbA BcB CbC BaB", "r²SCAN+rVV10": -97.6, "LDA": -138.6, "HSE06-D3(BJ)": -94.1}, {"member": "AbA BcB CbC BcB", "r²SCAN+rVV10": -49.0, "LDA": -69.4, "HSE06-D3(BJ)": -47.3}, {"member": "AbA CaC AbA BaB", "r²SCAN+rVV10": -0.8, "LDA": 0.5, "HSE06-D3(BJ)": -0.9}, {"member": "AbA CaC AbA BcB", "r²SCAN+rVV10": -49.6, "LDA": -69.0, "HSE06-D3(BJ)": -48.0}, {"member": "AbA CaC AcA CaC", "r²SCAN+rVV10": 48.8, "LDA": 68.7, "HSE06-D3(BJ)": 47.0}, {"member": "AbA CaC AcA CbC", "r²SCAN+rVV10": 0.0, "LDA": 0.0, "HSE06-D3(BJ)": 0.0}, {"member": "AbA CaC BcB CbC", "r²SCAN+rVV10": 98.9, "LDA": 138.0, "HSE06-D3(BJ)": 95.4}], "agreement": {"margin": 2.0, "all methods": {"on_each_member's_sign": {"agree": 10, "disagree": 0, "too_close_to_tell": 5}, "on_each_pair's_order": {"agree": 84, "disagree": 0, "too_close_to_tell": 21}}, "LDA against r²SCAN+rVV10": {"on_each_member's_sign": {"agree": 10, "disagree": 0, "too_close_to_tell": 5}, "on_each_pair's_order": {"agree": 84, "disagree": 0, "too_close_to_tell": 21}, "mean_difference": -12.1, "mean_absolute_difference_as_percent_of_the_mean_size": 40.9, "mean_absolute_difference_in_changes_between_members_as_percent_of_their_mean_size": 40.8}, "HSE06-D3(BJ) against r²SCAN+rVV10": {"on_each_member's_sign": {"agree": 10, "disagree": 0, "too_close_to_tell": 5}, "on_each_pair's_order": {"agree": 84, "disagree": 0, "too_close_to_tell": 21}, "mean_difference": 0.98, "mean_absolute_difference_as_percent_of_the_mean_size": 3.5, "mean_absolute_difference_in_changes_between_members_as_percent_of_their_mean_size": 3.5}}}, {"quantity": "the binding energy per interface, in meV/Å²"}, {"quantity": "the gap, in eV", "methods_and_checks": ["Plane-wave PAW DFT in VASP, for free-standing layers with static nuclei, each in its method's own structure. Any values in HSE06 or the RPA are instead single points on the r²SCAN+rVV10 structures. Each layer's type of structure is assumed, and it may never have been made in that form. A stacking's letters are its planes' sites from the bottom, with capitals for the anions and a space between layers. A step is the electrostatic potential in the vacuum above less that below. r²SCAN+rVV10's steps are 10% off measured ones in bilayers and 20% in thicker stacks, for BN and dichalcogenides. It puts MoS₂'s above those of WS₂, MoSe₂ and WSe₂, where the one study of all four puts it lowest. Binding energies and gaps weren't checked against measurements. "], "members": [{"member": "AbA BaB AbA BaB", "r²SCAN+rVV10": 1.115, "LDA": 0.837, "HSE06": 1.532}, {"member": "AbA BaB AcA CaC", "r²SCAN+rVV10": 1.116, "LDA": 0.835, "HSE06": 1.534}, {"member": "AbA BcB AbA BaB", "r²SCAN+rVV10": 1.122, "LDA": 0.841, "HSE06": 1.54}, {"member": "AbA BcB AbA BcB", "r²SCAN+rVV10": 1.134, "LDA": 0.859, "HSE06": 1.552}, {"member": "AbA BcB CaC AbA", "r²SCAN+rVV10": 1.117, "LDA": 0.828, "HSE06": 1.537}, {"member": "AbA BcB CaC AcA", "r²SCAN+rVV10": 1.121, "LDA": 0.84, "HSE06": 1.54}, {"member": "AbA BcB CaC BcB", "r²SCAN+rVV10": 1.126, "LDA": 0.845, "HSE06": 1.546}, {"member": "AbA BcB CbC AcA", "r²SCAN+rVV10": 1.125, "LDA": 0.849, "HSE06": 1.543}, {"member": "AbA BcB CbC BaB", "r²SCAN+rVV10": 1.124, "LDA": 0.845, "HSE06": 1.542}, {"member": "AbA BcB CbC BcB", "r²SCAN+rVV10": 1.12, "LDA": 0.843, "HSE06": 1.537}, {"member": "AbA CaC AbA BaB", "r²SCAN+rVV10": 1.13, "LDA": 0.854, "HSE06": 1.548}, {"member": "AbA CaC AbA BcB", "r²SCAN+rVV10": 1.129, "LDA": 0.849, "HSE06": 1.549}, {"member": "AbA CaC AcA CaC", "r²SCAN+rVV10": 1.117, "LDA": 0.838, "HSE06": 1.535}, {"member": "AbA CaC AcA CbC", "r²SCAN+rVV10": 1.122, "LDA": 0.848, "HSE06": 1.539}, {"member": "AbA CaC BcB CbC", "r²SCAN+rVV10": 1.111, "LDA": 0.823, "HSE06": 1.53}], "agreement": {"margin": 0.01, "all methods": {"on_each_member's_sign": {"agree": 15, "disagree": 0}, "on_each_pair's_order": {"agree": 11, "disagree": 0, "too_close_to_tell": 94}}, "LDA against r²SCAN+rVV10": {"on_each_member's_sign": {"agree": 15, "disagree": 0}, "on_each_pair's_order": {"agree": 24, "disagree": 0, "too_close_to_tell": 81}, "mean_difference": -0.28, "mean_absolute_difference_as_percent_of_the_mean_size": 24.9, "mean_absolute_difference_in_changes_between_members_as_percent_of_their_mean_size": null}, "HSE06 against r²SCAN+rVV10": {"on_each_member's_sign": {"agree": 15, "disagree": 0}, "on_each_pair's_order": {"agree": 23, "disagree": 0, "too_close_to_tell": 82}, "mean_difference": 0.418, "mean_absolute_difference_as_percent_of_the_mean_size": 37.3, "mean_absolute_difference_in_changes_between_members_as_percent_of_their_mean_size": null}}}]}